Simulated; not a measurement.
{"formula": "CoSi", "space_group": "P2_13", "property": "relaxed structure and ground state", "method": {"name": "RPBE", "program": "dft", "in_general": "The crystal is relaxed with density functional theory in a plane-wave PAW code, using RPBE, a GGA functional, with spin. DFT starts from a learned potential's guess (PET-MAD or PET-OMat) where that lies near the starting structure, and from the starting structure too where the guess goes far. A few collinear magnetic orders are tried wherever a moment survives, and the relaxation keeps the starting symmetry unless such an order lowers it. All this is at 0 K, for perfectly ordered crystals, without zero-point energy, spin–orbit coupling, a Hubbard U or long-range dispersion forces."}, "structure": {"cell": {"a": 4.458}, "sites": [["Co", "4a", 0.1051, 0.1051, 0.1051], ["Si", "4a", 0.4067, 0.4067, 0.4067]], "relaxed_in": "RPBE", "starting_structure": "a measured one from the Crystallography Open Database", "before_relaxation": {"space_group": "P2_13", "cell": {"a": 4.438}, "sites": [["Co", "4a", 0.11, 0.11, 0.11], ["Si", "4a", 0.407, 0.407, 0.407]]}}, "values": {"volume_Å3_per_atom": 11.07, "density_g_per_cm3": 6.52, "formation_energy_eV_per_atom": -0.549, "band_gap_eV": 0.0, "magnetic_order": "none"}, "measured": ["Measured at an unlisted temperature: a = 4.438 Å (Boren, Arkiv foer Kemi, Mineralogi och Geologi, A 11, 1, 1933; COD 1010036). Cells that old were often given in kX units, and so may be 0.2% too short. The relaxed volume is 1.4% larger. In the measured cell, the relaxed fractional coordinates put every atom within 0.04 Å of its measured place."], "notes_on_the_results": {"notes": ["Relaxed CoSi: space group P2_13, 8 atoms in the primitive cell, 11.07 Å³ per atom, 6.52 g/cm³", "Neighbours: Co has 7 Si (1 at 2.33, 3 at 2.35 and 3 at 2.45 Å) and 6 Co at 2.74 Å. Si has 7 Co (1 at 2.33, 3 at 2.35 and 3 at 2.45 Å) and 6 Si at 2.76 Å.", "Formation energy: −0.549 eV per atom, from ferromagnetic hcp Co (space group P6_3/mmc) and Si (space group Fd-3m).", "Magnetism: no moments. No lower state came from starting with parallel or opposed spins.", "Band gap (RPBE): none, as the valence and conduction bands overlap, by at least 0.20 eV. The density of states at the Fermi level, averaged over about 0.1 eV, is 0.18 per eV per atom."]}, "run_times": {"this_calculation": ["The learned potential PET-OMat, first guess at the structure, which DFT may not use (8 atoms): 12 s on 4 vCPUs (AMD EPYC).", "RPBE single point, 7 runs: from 4 s (8 atoms, 5×5×5 k-mesh, spin-polarised) to 25 s (8 atoms, 432 k-points, spin-polarised, light settings) on 4 vCPUs, summing to 85 s.", "RPBE single point, 3 runs (16 atoms, 216 k-points, spin-polarised, light settings): 7 to 9 s each on 16 vCPUs (AMD EPYC), summing to 25 s.", "RPBE relaxation (8 atoms, 432 k-points, 5 steps): 7 s on 4 vCPUs (AMD EPYC).", "RPBE single point with band energies, 3 runs (8 atoms, 500 k-points): from 4 s (bands at 9 k-points) to 14 s (bands at 425 k-points) on 4 vCPUs (AMD EPYC), summing to 26 s.", "Together these used 15 vCPU-minutes."]}}